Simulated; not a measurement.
{"formula": "RuSbO4", "space_group": "P2_1/c", "property": "lattice thermal conductivity", "of": {"temperature_K": 300}, "method": {"name": "the phonons' Boltzmann equation with three-phonon, four-phonon and isotope scattering but none by spins, and wave-like tunnelling between branches, on forces from r²SCAN", "program": "The DFT code, phono3py 4.13 and FourPhonon 1.3, with our own scripts for the force constants", "known_error": "In our test of r²SCAN near 300 K on 44 crystals that are bonded in three dimensions, it lay typically 13% above single crystals' measured values and 50% above polycrystals', and one in ten was off by a factor of 2. None of those was a metal or a magnet, or held hydrogen."}, "notes": ["The conductivity is a mean over directions, for the perfect lattice as it is at 0 K, whether or not that survives to this temperature.", "The force constants were fitted to the forces in 58 randomly displaced supercells, with Born charges found by perturbation theory with PBEsol+U, on the crystal as relaxed in that, with a U of 3.5 eV on Ru.", "The forces are those of the antiferromagnetic state that was calculated, at 0 K. Heat that the spins carry is left out, and so is their scattering of phonons. That scattering would lower the lattice's part, above all where the spins are disordered. In our test at 300 K, MnF₂, MnO and MnTe, and NiO and Fe₂O₃ with a U, came out at 0.7 to 1.4 times their measured conductivities, but Cr₂O₃ at 3.4 times.", "The strongest bonds set the cubic forces' share, which says little of a loosely held atom.", "The carriers' medians are weighted by the heat that each mode carries, and that of the free path needn't be the product of the other two. These medians follow whichever modes still carry the heat, so more scattering can raise them.", "Branches are counted from the lowest at each wavevector.", "The phonons' mesh has 729 wavevectors, and a listed mode's share of the heat is that of all its equivalent wavevectors together. The modes nearest Γ also stand for the longer waves that the mesh misses, so their shares, and those of the lowest frequencies, depend on the mesh.", "Tunnelling between branches is in the conductivity, and is left out of the shares of the heat and of the medians.", "The grains' walls are taken to scatter every phonon. The values by axis within one grain include tunnelling.", "The crystal is taken as perfectly ordered, and any mixing of its elements on one kind of site, as in a solid solution, would usually lower the conductivity, and greatly if their masses differ widely.", "An element's sites are numbered in the order in which the structure lists them.", "The heat capacity and the diffusivity too are the vibrations' alone.", "Wavevectors q are in the reciprocal axes of the conventional cell.", "The values leave out spin–orbit coupling.", "The remaining notes are on the crystal's structure and ground state.", "The magnetic orders were compared without spin–orbit coupling, which is strong on Ru, and can change which is lowest.", "r²SCAN can choose the wrong magnetic order, or give one to a crystal that really has none."], "caution": "The crystal's structure or ground state is in some doubt; see the notes after the results.", "values": {"conductivity_W_per_m_K": 41, "conductivity_by_axis_W_per_m_K": {"a": 39, "b": 34, "c": 42}, "principal_conductivities_W_per_m_K": [34, 35, 53], "isotopically_pure_conductivity_W_per_m_K": 42, "conductivity_in_100_nm_grains_W_per_m_K": 20, "conductivity_by_axis_within_one_100_nm_grain_W_per_m_K": {"a": 19, "b": 16, "c": 21}, "frequency_below_which_heat_is_carried_in_100_nm_grains_cm-1": {"50%": 125, "90%": 272}, "percent_of_heat_by_the_lowest_three_branches_in_100_nm_grains": 64, "lattice_thermal_diffusivity_mm2_per_s": 15, "isochoric_heat_capacity_MJ_per_m3_K": 2.69, "heat_carriers": {"median_free_path_nm": 100, "median_speed_km_per_s": 3.9, "median_lifetime_ps": 24, "percent_of_heat_capacity_that_carries_half_the_heat": 2.0}, "frequency_below_which_heat_is_carried_cm-1": {"50%": 99, "90%": 217}, "percent_of_heat_by_frequency_cm-1": {"0 to 50": 13, "50 to 100": 37, "100 to 150": 28, "150 to 200": 10, "200 to 250": 6, "250 to 300": 3, "over 300": 3}, "percent_of_heat_by_branch": {"1": 35, "2": 23, "3": 22, "4": 3, "5": 2, "6": 2, "7 to 36": 14}, "modes_that_carry_the_most_heat": [{"branch": 3, "at": "q = (0, 0, 1/9)", "equivalent_wavevectors": 2, "frequency_cm-1": 55, "speed_km_per_s": 7.9, "lifetime_ps": 98, "percent_of_heat": 2.1}, {"branch": 3, "at": "q = (1/9, 0, 0)", "equivalent_wavevectors": 2, "frequency_cm-1": 55, "speed_km_per_s": 7.9, "lifetime_ps": 92, "percent_of_heat": 2.0}, {"branch": 1, "at": "q = (1/9, 1/9, 0)", "equivalent_wavevectors": 4, "frequency_cm-1": 35, "speed_km_per_s": 4.3, "lifetime_ps": 110, "percent_of_heat": 1.4}, {"branch": 1, "at": "q = (1/9, 0, 0)", "equivalent_wavevectors": 2, "frequency_cm-1": 27, "speed_km_per_s": 3.8, "lifetime_ps": 260, "percent_of_heat": 1.3}, {"branch": 1, "at": "q = (0, 1/9, 0)", "equivalent_wavevectors": 2, "frequency_cm-1": 30, "speed_km_per_s": 3.8, "lifetime_ps": 200, "percent_of_heat": 1.2}, {"branch": 3, "at": "q = (0, 1/9, 0)", "equivalent_wavevectors": 2, "frequency_cm-1": 50, "speed_km_per_s": 6.2, "lifetime_ps": 69, "percent_of_heat": 1.1}, {"branch": 1, "at": "q = (0, 0, 1/9)", "equivalent_wavevectors": 2, "frequency_cm-1": 28, "speed_km_per_s": 4.0, "lifetime_ps": 210, "percent_of_heat": 1.1}, {"branch": 1, "at": "q = (0, 1/9, 1/9)", "equivalent_wavevectors": 4, "frequency_cm-1": 35, "speed_km_per_s": 4.3, "lifetime_ps": 94, "percent_of_heat": 1.1}], "heat_capacity_weighted_anharmonic_linewidth_percent_of_frequency": 0.61, "cubic_forces_at_classical_thermal_displacements_percent_of_harmonic": 13, "four_phonon_percent_of_heat_carrying_phonons_scattering": 4, "tunnelling_percent_of_conductivity": 1}, "structure": {"cell": {"a": 5.576, "b": 4.647, "c": 5.612, "beta": 111.58}, "sites": [["Ru", "2a", 0, 0, 0], ["Sb", "2d", 0.5, 0, 0.5], ["O", "4e", 0.156, 0.1913, 0.3517], ["O", "4e", 0.3519, 0.6979, 0.6616]], "relaxed_in": "r²SCAN", "starting_structure": "a calculated one from the Alexandria database"}, "ground_state": {"method": "r²SCAN", "program": "dft", "energy_above_hull_meV_per_atom": 0, "magnetic_order": "antiferromagnetic"}, "notes_on_the_results": {"notes": ["The direction of the lowest principal value lies along b.", "The conductivity would be 4% higher without four-phonon scattering, and unchanged in the relaxation-time approximation.", "Our own correction for the longest sound waves, which phono3py's mesh samples poorly, gives 10% of the conductivity.", "By the fitted force constants, the lowest optical mode at Γ is 116 cm⁻¹, with 100% of its kinetic energy on O (70% on O2 and 30% on O1); and the lowest mode of the waves that double the cell, at q = (1/2, 1/2, 1/2), is 97 cm⁻¹, with 60% of its kinetic energy on Sb, 27% on Ru and 12% on O. A mode can be low because its atoms are heavy, so these shares needn't show which atom is held most loosely.", "A separate calculation of its harmonic spectrum, by frozen waves, found no imaginary mode at its own wavevectors.", "The remaining notes are on the crystal's structure and ground state.", "Without a U, the gap in r²SCAN of a compound with moments on an open d shell can be several times too narrow."]}, "run_times": {"this_property": ["Drawing of randomly displaced supercells: 2 s on 4 vCPUs (AMD EPYC).", "r²SCAN single point, 62 runs (spin-polarised): from 26 s (96 atoms, 2×2×2 k-mesh) to 3.2 min (120 atoms, 8 k-points) on 16 vCPUs, summing to 90 min.", "PBEsol+U single point, 4 runs (24 atoms, spin-polarised): from 16 s (24 k-points, light settings) to 28 s (32 k-points) on 4 vCPUs (Intel Xeon), summing to 88 s.", "PBEsol+U single point (24 atoms, 144 k-points, spin-polarised): 35 s on 16 vCPUs (Intel Xeon).", "PBEsol+U search for the lowest filling of the orbitals, 2 runs (24 atoms, spin-polarised, light settings): 13 s (12 k-points) and 48 s (8 k-points) on 4 vCPUs (Intel Xeon).", "PBEsol+U relaxation (24 atoms, 32 k-points, spin-polarised, 5 steps): 15 s on 16 vCPUs (Intel Xeon).", "PBEsol+U single point with band energies, 3 runs (24 atoms, 144 k-points, spin-polarised): from 24 s (bands at 11 k-points) to 39 s (bands at 102 k-points) on 16 vCPUs (Intel Xeon), summing to 94 s.", "PBEsol+U DFPT permittivity and Born charges with their ground state (24 atoms, 105 k-points, further k-points of its own for the field's response, spin-polarised): 77 s on 16 vCPUs (Intel Xeon).", "phono3py and FourPhonon, phonon Boltzmann transport with three-phonon scattering and randomly sampled four-phonon processes, after a fit of force constants to given forces (12 atoms, 729 three-phonon q-points): 6.2 min on 16 vCPUs (AMD EPYC).", "Together these used 27 vCPU-hours."]}}